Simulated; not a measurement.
{"formula": "SrNb2V2O11", "space_group": "Cm", "property": "core-level binding energy in X-ray photoemission", "of": {"line": "O 1s"}, "method": {"name": "HSE06 without the valence electrons' spin–orbit coupling, with a core electron taken out of one atom in a supercell of 48 atoms, and the valence electrons relaxed (ΔSCF)", "program": "dft", "known_error": "In our tests without moments, this calculation in HSE06 missed 25 measured lines of B to Ti by 0.45 eV on average, mostly on the low side."}, "notes": ["The hole leaves the supercell charged. The DFT code adds 0.51 eV for its periodic images, with the electrons' permittivity of 4.1 to 4.8 that it gives in r²SCAN.", "Counted from the valence band's top, an energy tells as much of that top as of the atom's charge, and a spectrum that is counted from the Fermi level would lie higher.", "The sites of O are numbered as the structure lists them, and a value without a site is the mean over its atoms.", "The energies are the calculation's own, with no measured line to set their scale. In the supercell, the DFT code's search for a lower state of the electrons was off. Satellites, vibrations and surfaces are left out.", "The remaining notes are on the crystal's structure and ground state.", "In our tests on thirteen oxides of pentavalent V, the gap in r²SCAN was from 13% narrower than the measured one to 30% wider, and more often wider."], "values": {"binding_energy_from_the_valence_band_top_eV": 526.46, "binding_energy_from_the_valence_band_top_by_site_eV": {"O1": 526.55, "O2": 526.38, "O3": 526.39, "O4": 526.43, "O5": 526.45, "O6": 526.44, "O7": 526.47, "O8": 526.52}, "counted_from": "the valence band's top"}, "structure": {"cell": {"a": 9.526, "b": 5.552, "c": 9.504, "beta": 109.22}, "sites": [["Sr", "2a", 0, 0, 0], ["Nb", "2a", 0.0863, 0, 0.3896], ["Nb", "2a", 0.8271, 0, 0.6116], ["V", "2a", 0.3659, 0, 0.185], ["V", "2a", 0.5735, 0, 0.8157], ["O", "2a", 0.2326, 0, 0.2714], ["O", "2a", 0.2718, 0, 1.0063], ["O", "2a", 0.5986, 0, -0.0057], ["O", "2a", 0.7466, 0, 0.7896], ["O", "2a", 0.9269, 0, 0.4687], ["O", "4b", 0.192, 0.2505, 0.5164], ["O", "4b", 0.4745, 0.2593, 0.2262], ["O", "4b", 0.4743, 0.2592, 0.7445]], "relaxed_in": "r²SCAN", "starting_structure": "a calculated one from the Open Quantum Materials Database"}, "ground_state": {"method": "r²SCAN", "program": "dft", "energy_above_hull_meV_per_atom": 0, "magnetic_order": "none"}, "notes_on_the_results": {"notes": ["The same calculation in plain r²SCAN gives a mean of 527.81 eV. Part of that difference is the core's own, and alike in all of the element's crystals."]}, "run_times": {"this_property": ["HSE06 single point (16 atoms, 18 k-points): 16 s on 16 vCPUs (Intel Xeon).", "r²SCAN DFPT permittivity and Born charges with their ground state (16 atoms, 81 k-points, further k-points of its own for the field's response): 20 s on 16 vCPUs (AMD EPYC).", "pydefect, image-charge correction: 1 s on 4 vCPUs (Intel Xeon).", "HSE06 ΔSCF core-level binding energy from a ground state and a spin-polarised core-hole run, 8 runs (48 atoms, 6 k-points): 10 to 15 min each on 16 vCPUs, summing to 1.7 h.", "r²SCAN single point (16 atoms, 18 k-points): 9 s on 4 vCPUs (AMD EPYC).", "r²SCAN ΔSCF core-level binding energy from a ground state and a spin-polarised core-hole run, 8 runs (48 atoms, 6 k-points): 43 to 65 s each on 16 vCPUs (AMD EPYC), summing to 6.8 min.", "Together these used 29 vCPU-hours."]}}